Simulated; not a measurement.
{"formula": "Ag10Si4O13", "space_group": "P-1", "property": "orbital make-up of the electronic states", "method": {"name": "r²SCAN, with Löwdin's projections of the states", "program": "our DFT code", "known_error": "In our tests on 61 crystals, our DFT code and VASP agreed within 0.05 eV on a centre and 1 point on a share nine times in ten, but another choice of orbitals often changes a share by 10 to 60% of itself, and typically moves a centre by 0.1 eV, or by 0.3 for an early metal's d and 0.7 for a metal's p."}, "notes": ["Our DFT code projects the states on free atoms' orbitals, made orthogonal by Löwdin's method, and our own script averages over energy, so counts and shares are approximate.", "A shell's centre is the mean energy of the middle 80% of its filled states, over all its element's atoms, and its marks are the means around their 10% and 90% points. Its count includes its share of the bonds, so a formally empty shell has one too.", "What a shell has below the lowest energy that is counted, as in the 2s bands of N, O and F, is left out, so its count can be short.", "Energies are from the valence-band top, and states are counted down to −12 eV. A shell may have gaps between its marks, so its centre is a mean and needn't be a level. Weight in a distant band can pull a mark far out, and the centre too.", "The shares of the highest filled and the lowest empty state are means over any states that are degenerate with them. Those within 0.3 eV can differ, since a flatter band nearby can outweigh that state.", "The remaining notes are on the crystal's structure and ground state.", "r²SCAN puts Cu's and Ag's filled d levels too high, so such a compound's gap is typically 0.8 to 1.5 eV too narrow, and can close."], "caution": "Some of these results are doubtful; see the notes after them.", "values": {"filled_shells": {"Ag 4d": {"electrons_per_atom": 9.8, "centre_eV": -2.5, "lower_mark_eV": -4.3, "upper_mark_eV": -1.0}, "Si 3p": {"electrons_per_atom": 0.9, "centre_eV": -5.54, "lower_mark_eV": -7.8, "upper_mark_eV": -2.1}, "O 2p": {"electrons_per_atom": 5.2, "centre_eV": -4.0, "lower_mark_eV": -6.8, "upper_mark_eV": -1.0}}, "shares_within_0.3_eV_of_the_valence_band_top_percent": {"Ag 4d": 52, "O 2p": 42, "Si 3p": 1, "the rest": 5}, "shares_within_0.3_eV_of_the_conduction_band_bottom_percent": {"Ag 4d": 20, "O 2p": 13, "the rest": 67}, "shares_of_the_highest_filled_state_percent": {"Ag 4d": 50, "O 2p": 46, "the rest": 4}, "shares_of_the_lowest_empty_state_percent": {"Ag 4d": 23, "O 2p": 10, "the rest": 67}}, "structure": {"cell": {"a": 7.996, "b": 9.211, "c": 11.367, "alpha": 112.49, "beta": 98.25, "gamma": 101.56}, "sites": [["Ag", "2i", 0.0114, 0.1968, 0.076], ["Ag", "2i", 0.1231, 0.5983, 0.1341], ["Ag", "2i", 0.1678, 0.7192, 0.4202], ["Ag", "2i", 0.1539, 0.4058, 0.4205], ["Ag", "2i", 0.2131, 0.1654, 0.5626], ["Ag", "2i", 0.3208, 0.3695, 0.9295], ["Ag", "2i", 0.3049, 0.0693, 0.0606], ["Ag", "2i", 0.3836, 0.7673, 0.0431], ["Ag", "2i", 0.4269, 0.8691, 0.3282], ["Ag", "2i", 0.4297, 0.267, 0.4076], ["Si", "2i", 0.0716, 0.966, 0.2499], ["Si", "2i", 0.2159, 0.577, 0.7451], ["Si", "2i", 0.2637, 0.9106, 0.7344], ["Si", "2i", 0.4464, 0.5118, 0.2511], ["O", "2i", 0.0158, 0.791, 0.1226], ["O", "2i", 0.1093, -0.005, 0.7082], ["O", "2i", 0.1154, 0.4093, 0.6166], ["O", "2i", 0.1572, 0.7287, 0.7216], ["O", "2i", 0.1691, 0.5797, 0.8793], ["O", "2i", 0.1768, 0.1185, 0.2231], ["O", "2i", 0.1893, 0.9588, 0.376], ["O", "2i", 0.2745, 0.4215, 0.1271], ["O", "2i", 0.3675, 0.8872, 0.6208], ["O", "2i", 0.3894, 0.5578, 0.3892], ["O", "2i", 0.3914, 0.0143, 0.8809], ["O", "2i", 0.4311, 0.6176, 0.7606], ["O", "2i", 0.4318, 0.3268, 0.7556]], "relaxed_in": "r²SCAN", "starting_structure": "a measured one from the Crystallography Open Database"}, "ground_state": {"method": "r²SCAN", "program": "our DFT code", "energy_above_hull_meV_per_atom": 23, "magnetic_order": "none"}, "notes_on_the_results": {"notes": ["The rest of the states lies in shells that aren't named, such as most elements' outer s, or in no orbital, as between the atoms. At the conduction-band bottom it is so large that the named shells are a poor description. Most metals' empty p shells aren't projected on, so their neighbours' counts and shares take in part of that weight.", "The remaining notes are on the crystal's structure and ground state.", "The crystal's relaxation moved far from the starting structure."]}, "run_times": {"this_property": ["Our DFT code, r²SCAN single point with density of states (54 atoms, 48 k-points, 336-point k-mesh for the density of states): 6.2 min on 16 vCPUs (AMD EPYC)."]}}